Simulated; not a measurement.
{"material": "amorphous SiO₂/largely crystalline HfO₂ with an oxide layer of 75% Eu and 25% U", "family": "dipole layers between amorphous silica and largely crystalline hafnia", "design": {"dopant": "Eu", "codopant": "U", "share": 25}, "added_cations_1e14_per_cm2": {"Eu": 5.44, "U": 1.81}, "method": "Learned potentials made this structure. NEP89 quenched the two films, and PET-MAD relaxed them, and then, with every mass set to 25 u, melted the middle of the stack at 5000 K, held it at 3200 K for 4.5 ps, cooled it to 1400 K in 9 ps and then to 100 K, and relaxed it. r²SCAN in VASP at 420 eV (PAW, Γ point, dipole correction) then relaxed it for up to 12 steps, towards 0.12 eV/Å. Atoms tagged 0 stayed where the potentials put them, and those tagged 2 moved as one body. A threshold shift is the vacuum step of a blank, which is the same stack with a layer of HfO₂, less this stack's. The learned potential is poor for open 4f shells, so it melted Y in place of Eu, and only the DFT relaxation tells the two apart. There Eu is trivalent, with its 4f electrons held in the core, so their levels are left out of the gap. Our DFT code has no PAW file of Eu, Gd or Yb with 4f in the core, so VASP calculated these cells. The undoped ones are our DFT code's.", "check_against_measurements": "This method missed its check: for six elements, differences between mean shifts were 0.32 V off, where 0.25 was allowed and predicting no change gives 0.44. That supports a large change's direction, and not its size. The other quantities are unchecked. No measured shift was compared for Eu. No measured shift was compared for U.", "limits": "There is no silicon channel, gate metal or fixed charge, and the layer was put at the interface by hand. The potentials have no explicit long-range electrostatics. PET-MAD's energies favour large dipoles more than r²SCAN's do, so it probably exaggerates differences between layers. The slab's free faces can set its gap. The melt's height is fixed by an assumed volume for each oxide, which the added thickness mostly repeats.", "note": "This is one small glass. Its step scatters from glass to glass by 0.6 to 1.2 V, depending on the layer, so only the mean of many is a prediction. A state's shares are of its weight inside VASP's PAW spheres, and another division would give other shares.", "zero_of_the_shifts": "The blank only adds HfO₂ to HfO₂, which should shift nothing, yet its vacuum step lies 0.26 ± 0.05 V from that of the stack with no layer, for an unknown cause. So the zero of these shifts is unsure by about that much, and those from the blank were mostly more negative than the measured ones.", "threshold_shift_of_all_cells_V": {"mean": -0.337, "standard_error": 0.071, "cells": 123, "mean_from_the_stack_with_no_layer": -0.099}, "r2SCAN": {"vacuum_step_hafnia_less_silica_eV": -0.195, "slab_gap_eV": 1.849, "highest_filled_state_shares": {"Si": 0.0, "O": 0.94, "Hf": 0.05, "Eu": 0.0, "U": 0.0}, "lowest_empty_state_shares": {"Si": 0.0, "O": 0.01, "Hf": 0.0, "Eu": 0.0, "U": 0.98}, "threshold_shift_V": -1.405, "largest_force_left_eV_per_angstrom": 0.215, "dopants": {"Eu": {"effective_coordination_number": 5.53, "oxygen_bond_angstrom": 2.331, "share_of_its_oxygens_on_Si": 0.38, "share_of_its_oxygens_on_Hf": 0.42}, "U": {"effective_coordination_number": 5.52, "oxygen_bond_angstrom": 2.066, "share_of_its_oxygens_on_Si": 0.18, "share_of_its_oxygens_on_Hf": 0.45}}, "Si_O_Si_bridges": 41, "oxygens_on_one_Si": 15, "O_O_bonds": 0}, "structure_from_the_learned_potentials": {"cell_angstrom": [10.5, 10.5, 30.0], "elements": "Si Si Si Si O Si O O O O O O O O Si O Si O O O O Si Si O Si O Si Si O Si O Si O O Si O O Si Si O Si O O O Si O Si O O O O O O O O Si O O O Si O O O O O O Si O O O Si O O O O Hf Hf Hf O O Hf O Hf O Hf O O Hf O O Hf Hf O O Hf Hf O O Hf Hf O O O O Hf O O Hf O Hf O O Hf O O O O O O O Hf O O O O Hf Hf O O O O O Hf Hf O O O O O O O O Hf Hf O O O Eu Eu Eu Eu U O O O O O O U O O O O O Eu O Eu", "tags": "10110101010010101001100110010000001010010001110011011111001011010101111012222222211112211112212111111122111221212121221211121121221112221212222211111111111111111111111", "positions_angstrom": [[4.219, 9.417, 19.45], [0.029, 0.477, 6.419], [4.645, 1.305, 11.049], [1.919, 2.16, 10.143], [0.359, 4.674, 5.78], [10.191, 2.091, 12.324], [9.82, 3.483, 7.802], [8.773, 1.203, 12.22], [0.684, 6.24, 7.99], [7.142, 9.677, 12.327], [0.181, 1.954, 5.768], [3.672, 9.9, 8.071], [10.098, 7.445, 10.25], [10.15, 7.222, 5.791], [5.853, 3.659, 9.292], [7.643, 7.976, 5.869], [10.325, 6.097, 9.393], [6.54, 6.491, 7.667], [8.519, 3.264, 5.499], [4.925, 10.356, 10.369], [1.463, 8.096, 12.099], [5.299, 6.483, 8.679], [2.772, 0.63, 7.47], [4.326, 2.036, 16.826], [8.469, 10.184, 11.653], [7.267, 3.893, 7.721], [9.726, 9.904, 8.94], [5.162, 3.303, 16.142], [4.418, 3.445, 8.171], [9.18, 8.419, 6.296], [9.658, 9.838, 5.62], [4.358, 3.107, 6.6], [4.987, 6.878, 5.588], [2.139, 1.494, 8.698], [1.893, 4.717, 11.182], [1.559, 10.446, 6.628], [4.176, 7.788, 12.578], [0.732, 6.16, 6.36], [6.57, 6.749, 6.079], [5.288, 7.994, 9.278], [3.713, 6.039, 6.251], [9.44, 8.628, 7.915], [3.912, 6.239, 7.855], [5.296, 2.557, 10.335], [4.221, 9.204, 9.437], [2.813, 6.047, 11.109], [8.556, 4.02, 8.676], [9.779, 0.637, 7.864], [5.13, 1.276, 12.587], [7.786, 10.338, 17.155], [2.232, 6.563, 5.858], [0.44, 2.03, 10.829], [5.594, 5.233, 9.676], [9.819, 9.337, 12.108], [7.55, 3.387, 9.833], [0.319, 8.617, 11.054], [7.074, 5.351, 5.428], [8.817, 5.601, 8.999], [8.972, 2.1, 15.262], [9.993, 3.36, 6.191], [0.434, 5.121, 10.534], [3.014, 1.491, 11.185], [3.708, 4.437, 5.903], [0.58, 9.697, 9.836], [3.584, 1.677, 6.511], [0.749, 1.33, 13.356], [7.146, 3.866, 6.097], [2.397, 3.686, 10.024], [3.012, 8.524, 10.245], [8.52, 10.138, 10.009], [2.981, 7.572, 11.58], [5.812, 2.971, 5.866], [0.584, 2.936, 20.319], [0.722, 6.7, 24.519], [7.726, 6.7, 24.512], [4.226, 0.081, 23.041], [5.975, 2.745, 24.142], [7.725, 0.083, 23.043], [5.975, 4.216, 22.749], [9.477, 6.744, 22.556], [9.474, 2.745, 24.148], [7.931, 8.107, 20.329], [0.787, 9.594, 19.373], [2.176, 3.06, 15.369], [5.76, 0.533, 16.961], [5.976, 6.744, 22.556], [9.476, 4.216, 22.758], [4.248, 4.532, 19.019], [0.376, 2.776, 17.117], [4.224, 5.647, 20.857], [7.676, 9.788, 19.198], [7.726, 5.331, 23.039], [7.721, 3.893, 24.569], [0.757, 5.647, 20.838], [0.725, 5.333, 23.044], [6.036, 7.114, 20.459], [2.554, 5.833, 18.81], [6.069, 5.819, 18.976], [7.628, 4.381, 19.354], [5.879, 1.912, 20.488], [10.096, 9.016, 14.824], [4.085, 2.931, 20.638], [2.472, 1.496, 22.559], [2.474, 9.469, 22.758], [9.393, 1.812, 20.464], [4.207, 0.252, 20.572], [2.887, 10.146, 13.199], [0.723, 0.083, 23.044], [5.977, 1.493, 22.559], [2.499, 7.004, 20.457], [2.471, 6.747, 22.561], [7.737, 0.358, 20.937], [4.225, 5.332, 23.04], [8.816, 2.762, 18.606], [4.227, 6.698, 24.514], [4.243, 8.171, 20.727], [9.474, 9.467, 22.753], [4.226, 3.89, 24.567], [2.613, 3.164, 18.578], [5.976, 9.465, 22.752], [9.267, 1.362, 17.069], [1.956, 8.287, 15.331], [7.752, 5.653, 20.965], [0.724, 1.45, 24.519], [9.28, 5.535, 18.891], [9.604, 6.888, 20.379], [2.475, 2.745, 24.144], [5.964, 0.137, 14.976], [7.724, 9.142, 24.569], [0.722, 9.143, 24.57], [5.827, 8.798, 19.166], [0.163, 5.474, 16.256], [2.334, 1.93, 20.424], [2.474, 7.995, 24.146], [4.226, 9.14, 24.568], [0.725, 3.893, 24.572], [0.731, 0.417, 20.977], [7.725, 1.45, 24.518], [0.727, 8.179, 20.796], [4.224, 1.448, 24.513], [2.475, 4.218, 22.755], [9.474, 1.496, 22.562], [5.975, 7.994, 24.142], [9.474, 7.994, 24.142], [10.124, 8.139, 18.492], [6.37, 0.838, 18.908], [4.706, 4.58, 16.962], [0.198, 7.558, 16.439], [0.124, 3.723, 14.955], [0.713, 4.5, 18.559], [7.008, 1.911, 14.164], [2.187, 1.649, 16.943], [2.641, 8.728, 19.142], [5.925, 3.332, 19.035], [1.986, 0.731, 18.83], [7.699, 2.968, 20.863], [9.548, 0.299, 19.048], [2.724, 0.589, 15.359], [1.267, 9.731, 14.194], [0.48, 0.263, 16.664], [5.039, 3.206, 14.51], [1.986, 3.985, 12.614], [4.252, 10.136, 17.898], [6.624, 2.519, 16.333], [3.082, 2.244, 13.574], [9.722, 3.474, 12.943], [5.191, 9.569, 13.204]]}, "structure_after_r2SCAN": {"cell_angstrom": [10.5, 10.5, 30.0], "elements": "Si Si Si Si O Si O O O O O O O O Si O Si O O O O Si Si O Si O Si Si O Si O Si O O Si O O Si Si O Si O O O Si O Si O O O O O O O O Si O O O Si O O O O O O Si O O O Si O O O O Hf Hf Hf O O Hf O Hf O Hf O O Hf O O Hf Hf O O Hf Hf O O Hf Hf O O O O Hf O O Hf O Hf O O Hf O O O O O O O Hf O O O O Hf Hf O O O O O Hf Hf O O O O O O O O Hf Hf O O O Eu Eu Eu Eu U O O O O O O U O O O O O Eu O Eu", "tags": "10110101010010101001100110010000001010010001110011011111001011010101111012222222211112211112212111111122111221212121221211121121221112221212222211111111111111111111111", "positions_angstrom": [[4.091, 9.917, 19.413], [0.029, 0.477, 6.419], [4.644, 1.298, 11.048], [1.92, 2.165, 10.142], [0.359, 4.674, 5.78], [10.134, 2.137, 12.259], [9.82, 3.483, 7.802], [8.744, 1.206, 12.168], [0.684, 6.24, 7.99], [7.16, 9.612, 12.317], [0.181, 1.954, 5.768], [3.672, 9.9, 8.071], [10.148, 7.437, 10.256], [10.15, 7.222, 5.791], [5.844, 3.658, 9.292], [7.643, 7.976, 5.869], [10.324, 6.098, 9.382], [6.54, 6.491, 7.667], [8.519, 3.264, 5.499], [4.924, 10.358, 10.357], [1.482, 8.158, 12.114], [5.299, 6.483, 8.679], [2.772, 0.63, 7.47], [4.268, 2.372, 16.646], [8.463, 10.175, 11.644], [7.267, 3.893, 7.721], [9.726, 9.904, 8.94], [5.135, 3.654, 16.048], [4.418, 3.445, 8.171], [9.18, 8.419, 6.296], [9.658, 9.838, 5.62], [4.358, 3.107, 6.6], [4.987, 6.878, 5.588], [2.139, 1.494, 8.698], [1.87, 4.734, 11.174], [1.559, 10.446, 6.628], [4.175, 7.807, 12.598], [0.732, 6.16, 6.36], [6.57, 6.749, 6.079], [5.285, 8.0, 9.256], [3.713, 6.039, 6.251], [9.44, 8.628, 7.915], [3.912, 6.239, 7.855], [5.292, 2.536, 10.307], [4.222, 9.207, 9.438], [2.77, 6.075, 11.121], [8.556, 4.02, 8.676], [9.779, 0.637, 7.864], [5.159, 1.301, 12.572], [7.75, 10.767, 17.171], [2.232, 6.563, 5.858], [0.418, 2.059, 10.78], [5.592, 5.234, 9.679], [9.832, 9.352, 12.092], [7.551, 3.382, 9.829], [0.341, 8.632, 11.049], [7.074, 5.351, 5.428], [8.817, 5.601, 8.999], [8.974, 2.386, 15.267], [9.993, 3.36, 6.191], [0.425, 5.083, 10.481], [3.01, 1.486, 11.182], [3.708, 4.437, 5.903], [0.588, 9.705, 9.823], [3.584, 1.677, 6.511], [0.704, 1.386, 13.278], [7.146, 3.866, 6.097], [2.433, 3.688, 10.057], [3.015, 8.519, 10.241], [8.515, 10.124, 9.998], [2.988, 7.595, 11.599], [5.812, 2.971, 5.866], [0.53, 3.428, 20.304], [0.615, 7.237, 24.465], [7.619, 7.236, 24.458], [4.118, 0.618, 22.987], [5.867, 3.282, 24.088], [7.618, 0.62, 22.989], [5.868, 4.753, 22.695], [9.37, 7.281, 22.502], [9.367, 3.282, 24.094], [7.746, 8.612, 20.439], [0.641, 10.174, 19.294], [2.153, 3.3, 15.338], [5.736, 0.934, 16.972], [5.869, 7.28, 22.502], [9.368, 4.753, 22.704], [4.182, 5.019, 18.948], [0.342, 3.13, 17.03], [4.135, 6.157, 20.792], [7.634, 10.23, 19.231], [7.618, 5.868, 22.984], [7.614, 4.43, 24.515], [0.613, 6.175, 20.79], [0.618, 5.87, 22.99], [5.886, 7.615, 20.419], [2.452, 6.279, 18.775], [5.949, 6.328, 18.902], [7.528, 4.928, 19.288], [5.823, 2.41, 20.432], [9.962, 9.44, 14.819], [4.018, 3.457, 20.562], [2.364, 2.033, 22.505], [2.367, 10.006, 22.704], [9.293, 2.385, 20.478], [4.12, 0.764, 20.541], [2.929, 10.217, 13.258], [0.616, 0.62, 22.99], [5.87, 2.03, 22.504], [2.362, 7.501, 20.393], [2.364, 7.284, 22.506], [7.613, 0.891, 20.919], [4.118, 5.868, 22.986], [8.816, 3.38, 18.557], [4.119, 7.235, 24.46], [4.109, 8.67, 20.664], [9.367, 10.004, 22.698], [4.118, 4.427, 24.513], [2.574, 3.581, 18.475], [5.868, 10.002, 22.698], [9.191, 1.814, 17.151], [1.69, 8.486, 15.411], [7.63, 6.15, 20.902], [0.617, 1.987, 24.465], [9.149, 6.163, 18.792], [9.457, 7.446, 20.356], [2.368, 3.282, 24.09], [5.959, 0.407, 15.016], [7.616, 9.678, 24.515], [0.614, 9.68, 24.516], [5.728, 9.313, 19.122], [-0.067, 5.84, 16.178], [2.288, 2.444, 20.434], [2.366, 8.532, 24.092], [4.118, 9.677, 24.514], [0.618, 4.43, 24.518], [0.636, 0.916, 20.932], [7.618, 1.987, 24.464], [0.603, 8.675, 20.653], [4.117, 1.985, 24.459], [2.368, 4.754, 22.701], [9.367, 2.033, 22.508], [5.868, 8.53, 24.088], [9.367, 8.531, 24.088], [9.676, 8.829, 18.578], [6.333, 1.32, 18.87], [4.673, 4.936, 16.863], [-0.223, 7.948, 16.535], [0.093, 4.053, 14.842], [0.559, 4.922, 18.518], [7.05, 2.184, 14.104], [2.134, 1.986, 16.994], [2.498, 9.22, 19.09], [5.86, 3.826, 18.976], [1.997, 1.196, 18.905], [7.604, 3.501, 20.788], [9.387, 0.906, 19.118], [2.416, 0.776, 15.378], [1.211, 9.882, 14.137], [0.37, 0.566, 17.079], [5.057, 3.493, 14.41], [1.875, 4.044, 12.628], [4.118, 10.653, 17.86], [6.591, 2.858, 16.304], [3.112, 2.324, 13.603], [9.592, 3.515, 12.833], [5.239, 9.599, 13.336]]}, "run_times": ["melt and quench of 2 cells with the learned potential PET-MAD, 64 runs (167 atoms): 3,577 to 6,317 s each on 4 vCPUs (AMD EPYC, Intel Xeon).", "r²SCAN relaxation in VASP, 128 runs (167 atoms): 1,064 to 16,756 s each on 16 vCPUs (AMD EPYC, Intel Xeon).", "HSE06 single point in VASP, 4 runs (167 atoms): 1,799 to 2,546 s each on 16 vCPUs (AMD EPYC)."]}